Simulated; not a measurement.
{"material": "YZn₃ on 6H-SiC(0001)", "family": "contacts to silicon carbide", "design": {"semiconductor": "6H-SiC", "face": "(0001)", "contact": "YZn3"}, "name": "YZn₃ on 6H-SiC(0001)", "semiconductor": "6H-SiC", "semiconductor_face": "(0001)", "contact": "YZn3", "contact_structure": "relaxed from COD 2106397", "contact_space_group": "Pnma", "spin": "none, so any magnetic order is left out", "terminating_element": null, "segregated_element": null, "method": "Periodic cells of alternating semiconductor and contact, each with two interfaces and its own orientation of the contact, which takes the strain. The learned potential PET-MAD chose each cell's endings and arrangement. Our DFT code then relaxed all but the semiconductor's middle in r²SCAN (PAW, 480 eV). A barrier joins r²SCAN's Fermi level to the bulk's HSE06 band edges through the electrostatic potential in that middle, with spin–orbit coupling in the valence edge. It is the named face's, and the interface energy is the mean of that face's and the opposite one's. The interface energy is against the bulk semiconductor and the strained contact, whose strain energy is the learned potential's, at the chemical potentials given, which are in the middle of any range that is left free, and against the pure element for any added atoms. That with no reservoir has each cell at the potentials that favour it least, of those that the two crystals allow. A relaxation has settled once its forces are under 0.12 eV/Å and the next step promises under 0.03 eV, or once they are under 0.35 eV/Å and two steps have gained under 0.03 eV.", "check_against_measurements": {"summary": "This method failed its comparison with measurements on such contacts. Against 8 published barriers of cleanly laid or reacted contacts on bare 6H-SiC, it was 0.39 eV off (root mean square), and 0.18 eV too high on average. Seven more, on oxygen-covered 3C-SiC, were 0.71 eV too low. Over all 15, the difference between two contacts was 0.51 eV off, which is worse than the 0.41 eV of predicting none, and had the right sign in only 12 of 23 pairs that differ by 0.2 eV or more. Most compounds, and interface energies, are unchecked. The calculated gaps are 0.11 to 0.14 eV under the measured ones in Hara's thesis (Kyoto University). So these values are this method's, and aren't known to be a real contact's.", "properties": {}}, "notes": ["with one cell, the barrier is that of the arrangement found, and another search could give a different one", "on this polar face the barrier is rough, as the potential's slope in the semiconductor's middle is followed in a straight line to the face", "every interface is clean and at 0 K; the search lets the outer 3 to 4 Å of each crystal mix, which for a reactive metal can take up most or all of the contact, as that may be only 11 Å thick", "the search is short and can miss the lowest arrangement, and the barriers have no image lowering or band bending", "the k-mesh is shifted to leave out the zone's centre, so states at a band's very edge aren't sampled; a negative barrier means that the Fermi level lies in the band, and its size is rough", "VASP supplied the band edges' small steps from the k-mesh to the true extrema, and the spin–orbit shift", "the search could add or remove outer atoms, so the element that meets the contact needn't be the one that usually ends this face"], "electron_barrier_eV": 0.93, "hole_barrier_eV": 1.98, "hse06_band_gap_eV": 2.91, "interface_energy_J_per_m2": 1.63, "interface_energy_with_no_reservoir_J_per_m2": 1.87, "values_are": "means over the cells", "cells_without_a_result": 0, "barrier_standard_error_eV": 0.27, "barrier_standard_error_is": "from the 0.27 eV by which such a contact's cells usually scatter", "chemical_potentials_against_the_elements_eV": {"Si": -0.36, "C": -0.36, "Y": -0.83, "Zn": -0.28}, "cells": [{"contact_face": "(001)", "contact_strains_percent": [6.2, -6.4], "area_angstrom2": 57.4, "formula": "C63Si64Y16Zn43", "electron_barrier_eV": 0.93, "hole_barrier_eV": 1.98, "interface_energy_J_per_m2": 1.63, "rough_electron_barrier_at_the_opposite_face_eV": 1.36, "k_mesh": [4, 4, 1], "largest_force_eV_per_angstrom": 0.102, "relaxation_settled": true, "thickest_mixed_layer_angstrom": 0.4, "contact_atoms": 59, "contact_atoms_over_3.6_angstrom_from_the_semiconductors": 45, "structure_from_the_learned_potential": {"lattice_angstrom": [[-1.538, 7.993, 0.0], [-6.153, -5.329, 0.0], [0.01, 1.216, 42.045]], "species": ["Zn", "Zn", "Zn", "Zn", "Y", "Y", "Y", "Zn", "Y", "Si", "Zn", "Zn", "C", "C", "C", "C", "C", "C", "C", "Si", "Si", "Si", "Si", "Si", "Si", "Si", "C", "C", "C", "C", "C", "C", "C", "Si", "Si", "Si", "Si", "Si", "Si", "Si", "C", "C", "C", "C", "C", "C", "C", "Si", "Si", "Si", "Si", "Si", "Si", "Si", "C", "C", "C", "C", "C", "C", "C", "Si", "Si", "Si", "Si", "Si", "Si", "Si", "C", "C", "C", "C", "C", "C", "C", "Si", "Si", "Si", "Si", "Si", "Si", "Si", "C", "C", "C", "C", "C", "C", "C", "Si", "Si", "Si", "Si", "Si", "Si", "Si", "C", "C", "C", "C", "C", "C", "C", "Si", "Si", "Si", "Si", "Si", "Si", "Si", "C", "C", "C", "C", "C", "C", "C", "Si", "Si", "Si", "Si", "Si", "Si", "Si", "C", "C", "C", "C", "C", "C", "C", "Si", "Si", "Si", "Si", "Si", "Si", "Si", "Zn", "Zn", "Zn", "Zn", "Y", "Y", "Y", "Y", "Zn", "Zn", "Zn", "Zn", "Zn", "Zn", "Zn", "Zn", "Zn", "Zn", "Zn", "Zn", "Y", "Y", "Y", "Y", "Zn", "Zn", "Zn", "Zn", "Zn", "Zn", "Zn", "Zn", "Zn", "Zn", "Zn", "Zn", "Y", "Y", "Y", "Y", "Zn", "Zn", "Zn", "Zn", "Zn", "Zn", "Zn", "Zn"], "cartesian_positions_angstrom": [[-5.331, -2.139, -14.725], [-2.304, 0.561, -14.691], [-7.103, -0.131, -14.554], [-3.977, 2.546, -14.415], [-6.867, 2.902, -14.055], [-3.904, 5.573, -13.997], [-4.808, 0.002, -12.498], [-1.63, 0.01, -12.36], [-1.601, 2.925, -12.281], [-1.585, 6.106, -12.316], [-4.586, 3.014, -11.962], [-4.579, -2.842, -11.938], [-6.134, -1.776, -10.459], [-1.546, 0.901, -10.436], [-3.134, -1.771, -10.423], [-3.081, 3.52, -10.379], [-6.096, 3.57, -10.374], [-1.534, 6.205, -10.372], [-4.625, 0.904, -10.337], [-1.572, -0.895, -9.821], [-6.139, -3.577, -9.804], [-6.151, 1.782, -9.786], [-1.537, 4.443, -9.772], [-3.092, 1.746, -9.746], [-4.574, 4.467, -9.732], [-4.627, -0.882, -9.723], [-1.548, -0.893, -7.901], [-6.154, -3.555, -7.898], [-1.535, 4.431, -7.879], [-6.163, 1.787, -7.879], [-3.069, 1.768, -7.856], [-4.605, 4.449, -7.849], [-4.624, -0.888, -7.844], [-0.009, -0.001, -7.255], [-1.535, 2.658, -7.243], [-4.615, 2.662, -7.238], [-3.07, 5.334, -7.238], [-6.16, 0.01, -7.238], [-3.074, -0.006, -7.234], [-4.618, -2.67, -7.235], [-4.619, -2.668, -5.342], [-6.157, 0.003, -5.344], [-3.075, -0.004, -5.341], [-4.616, 2.663, -5.344], [-0.006, 0.0, -5.353], [-1.536, 2.665, -5.346], [-3.073, 5.331, -5.344], [-6.156, -3.555, -4.72], [-1.538, 4.44, -4.72], [-4.617, -0.889, -4.722], [-6.157, 1.779, -4.723], [-1.537, -0.888, -4.719], [-3.076, 1.775, -4.722], [-4.615, 4.44, -4.722], [-6.153, -3.553, -2.831], [-1.538, 4.441, -2.831], [-4.615, -0.888, -2.831], [-6.153, 1.776, -2.831], [-1.538, -0.888, -2.831], [-3.077, 1.776, -2.831], [-4.615, 4.441, -2.831], [-1.538, 0.888, -2.204], [-3.077, 3.553, -2.204], [-6.153, -1.776, -2.204], [-1.538, 6.217, -2.204], [-3.077, -1.776, -2.204], [-4.615, 0.888, -2.204], [-6.153, 3.553, -2.204], [-1.538, 0.888, -0.317], [-3.077, 3.553, -0.317], [-6.153, -1.776, -0.317], [-1.538, 6.217, -0.317], [-3.077, -1.776, -0.317], [-4.615, 0.888, -0.317], [-6.153, 3.553, -0.317], [-4.615, -2.664, 0.314], [-6.153, 0.0, 0.314], [-3.077, 0.0, 0.314], [-4.615, 2.664, 0.314], [0.0, 0.0, 0.314], [-1.538, 2.664, 0.314], [-3.077, 5.329, 0.314], [-4.615, -2.664, 2.206], [-6.153, 0.0, 2.206], [-3.077, 0.0, 2.206], [-4.615, 2.664, 2.206], [0.0, 0.0, 2.206], [-1.538, 2.664, 2.206], [-3.077, 5.329, 2.206], [-1.538, 0.888, 2.831], [-3.077, 3.553, 2.831], [-6.153, -1.776, 2.831], [-1.538, 6.217, 2.831], [-3.077, -1.776, 2.831], [-4.615, 0.888, 2.831], [-6.153, 3.553, 2.831], [-1.533, 0.891, 4.725], [-3.078, 3.557, 4.72], [-6.152, -1.782, 4.723], [-1.535, 6.217, 4.72], [-3.075, -1.773, 4.726], [-4.619, 0.888, 4.727], [-6.154, 3.552, 4.726], [-6.147, -3.555, 5.36], [-1.534, 4.44, 5.338], [-4.619, -0.893, 5.347], [-6.159, 1.778, 5.354], [-1.531, -0.885, 5.343], [-3.077, 1.779, 5.335], [-4.619, 4.443, 5.347], [-3.078, 1.782, 7.218], [-1.53, 4.442, 7.226], [-1.531, -0.885, 7.235], [-4.623, 4.442, 7.243], [-4.622, -0.892, 7.244], [-6.168, 1.785, 7.26], [-6.143, -3.552, 7.276], [-3.072, 5.323, 7.83], [-3.078, 0.003, 7.827], [-1.542, 2.668, 7.847], [-4.614, 2.66, 7.856], [-6.153, 0.007, 7.87], [-4.604, -2.654, 7.908], [-0.015, 0.004, 7.914], [-3.08, -0.006, 9.693], [-3.069, 5.298, 9.708], [-1.543, 2.675, 9.735], [-4.61, 2.637, 9.748], [-6.154, 0.023, 9.779], [-4.585, -2.643, 9.867], [-0.045, 0.007, 9.877], [-1.52, 4.444, 10.362], [-3.056, 1.745, 10.382], [-1.626, -0.961, 10.401], [-4.56, 4.382, 10.408], [-6.168, 1.783, 10.453], [-4.603, -0.796, 10.453], [-6.169, -3.49, 10.455], [-2.708, 5.049, 12.525], [-0.964, 3.02, 12.531], [-5.252, 2.637, 12.545], [-3.616, 0.609, 12.588], [-0.566, 0.128, 12.844], [-4.1, -2.412, 12.845], [-6.185, 0.192, 14.12], [-3.14, 2.819, 14.556], [-3.009, 5.847, 14.96], [-6.092, 3.15, 15.034], [-3.24, -0.171, 15.028], [-6.323, -2.763, 15.08], [-3.865, -2.521, 15.807], [-0.808, 0.161, 15.81], [-1.573, 4.273, 16.517], [-4.723, 1.446, 16.536], [-2.229, 1.809, 17.357], [-5.308, -0.884, 17.327], [-3.99, 3.806, 17.416], [-7.06, 1.187, 17.418], [-2.316, -1.208, 17.916], [-5.398, -3.859, 17.937], [-1.564, 4.138, 19.481], [-4.636, 1.459, 19.494], [-4.774, -1.492, 19.945], [-1.692, 1.181, 19.931], [-4.551, 4.47, 20.096], [-1.471, 7.141, 20.117], [-2.45, -1.057, 20.845], [-5.527, -3.731, 20.859], [-3.117, 2.816, 21.61], [-6.19, 0.144, 21.608], [-2.544, 5.274, 22.343], [-5.632, 2.6, 22.351], [-0.797, 3.24, 22.536], [-3.879, 0.588, 22.55], [-3.999, -2.37, 22.95], [-0.938, 0.297, 22.957], [-3.261, 2.988, 24.556], [-6.329, 0.257, 24.557], [-3.088, 5.933, 24.952], [-6.206, 3.227, 24.923], [-3.306, -0.055, 25.157], [-6.396, -2.752, 25.162], [-3.822, -2.572, 25.88], [-0.803, 0.13, 25.918], [-1.676, 4.174, 26.706], [-4.769, 1.591, 26.613]]}, "structure_relaxed_in_r2scan": {"lattice_angstrom": [[-1.538, 7.993, 0.0], [-6.153, -5.329, 0.0], [0.037, 1.251, 42.056]], "species": ["Zn", "Zn", "Zn", "Zn", "Y", "Y", "Y", "Zn", "Y", "Si", "Zn", "Zn", "C", "C", "C", "C", "C", "C", "C", "Si", "Si", "Si", "Si", "Si", "Si", "Si", "C", "C", "C", "C", "C", "C", "C", "Si", "Si", "Si", "Si", "Si", "Si", "Si", "C", "C", "C", "C", "C", "C", "C", "Si", "Si", "Si", "Si", "Si", "Si", "Si", "C", "C", "C", "C", "C", "C", "C", "Si", "Si", "Si", "Si", "Si", "Si", "Si", "C", "C", "C", "C", "C", "C", "C", "Si", "Si", "Si", "Si", "Si", "Si", "Si", "C", "C", "C", "C", "C", "C", "C", "Si", "Si", "Si", "Si", "Si", "Si", "Si", "C", "C", "C", "C", "C", "C", "C", "Si", "Si", "Si", "Si", "Si", "Si", "Si", "C", "C", "C", "C", "C", "C", "C", "Si", "Si", "Si", "Si", "Si", "Si", "Si", "C", "C", "C", "C", "C", "C", "C", "Si", "Si", "Si", "Si", "Si", "Si", "Si", "Zn", "Zn", "Zn", "Zn", "Y", "Y", "Y", "Y", "Zn", "Zn", "Zn", "Zn", "Zn", "Zn", "Zn", "Zn", "Zn", "Zn", "Zn", "Zn", "Y", "Y", "Y", "Y", "Zn", "Zn", "Zn", "Zn", "Zn", "Zn", "Zn", "Zn", "Zn", "Zn", "Zn", "Zn", "Y", "Y", "Y", "Y", "Zn", "Zn", "Zn", "Zn", "Zn", "Zn", "Zn", "Zn"], "cartesian_positions_angstrom": [[-5.365, -2.192, -14.811], [-2.352, 0.496, -14.759], [-7.108, -0.171, -14.468], [-3.975, 2.493, -14.306], [-6.848, 2.828, -14.07], [-3.852, 5.44, -13.879], [-4.779, -0.101, -12.528], [-1.643, -0.039, -12.36], [-1.597, 2.898, -12.255], [-1.504, 6.137, -12.247], [-4.644, 2.845, -11.894], [-4.631, -2.931, -11.952], [-6.133, -1.773, -10.449], [-1.538, 0.902, -10.444], [-3.127, -1.759, -10.43], [-3.087, 3.53, -10.386], [-6.105, 3.578, -10.366], [-1.534, 6.21, -10.329], [-4.622, 0.923, -10.361], [-1.564, -0.881, -9.808], [-6.144, -3.569, -9.788], [-6.152, 1.784, -9.763], [-1.54, 4.446, -9.764], [-3.082, 1.756, -9.748], [-4.577, 4.478, -9.742], [-4.627, -0.873, -9.737], [-1.549, -0.885, -7.89], [-6.153, -3.552, -7.885], [-1.535, 4.432, -7.87], [-6.158, 1.792, -7.864], [-3.068, 1.773, -7.854], [-4.605, 4.456, -7.856], [-4.622, -0.88, -7.855], [-0.007, 0.003, -7.25], [-1.535, 2.661, -7.237], [-4.611, 2.67, -7.241], [-3.071, 5.338, -7.241], [-6.158, 0.011, -7.24], [-3.076, 0.001, -7.234], [-4.616, -2.662, -7.241], [-4.617, -2.664, -5.344], [-6.154, 0.004, -5.344], [-3.076, -0.001, -5.34], [-4.614, 2.668, -5.343], [-0.004, 0.004, -5.348], [-1.536, 2.666, -5.342], [-3.072, 5.333, -5.344], [-6.154, -3.552, -4.721], [-1.537, 4.443, -4.72], [-4.616, -0.886, -4.721], [-6.155, 1.78, -4.723], [-1.538, -0.886, -4.72], [-3.076, 1.778, -4.721], [-4.614, 4.444, -4.723], [-6.153, -3.553, -2.831], [-1.538, 4.441, -2.831], [-4.615, -0.888, -2.831], [-6.153, 1.776, -2.831], [-1.538, -0.888, -2.831], [-3.077, 1.776, -2.831], [-4.615, 4.441, -2.831], [-1.538, 0.888, -2.204], [-3.077, 3.553, -2.204], [-6.153, -1.776, -2.204], [-1.538, 6.217, -2.204], [-3.077, -1.776, -2.204], [-4.615, 0.888, -2.204], [-6.153, 3.553, -2.204], [-1.538, 0.888, -0.317], [-3.077, 3.553, -0.317], [-6.153, -1.776, -0.317], [-1.538, 6.217, -0.317], [-3.077, -1.776, -0.317], [-4.615, 0.888, -0.317], [-6.153, 3.553, -0.317], [-4.615, -2.664, 0.314], [-6.153, 0.0, 0.314], [-3.077, 0.0, 0.314], [-4.615, 2.664, 0.314], [0.0, 0.0, 0.314], [-1.538, 2.664, 0.314], [-3.077, 5.329, 0.314], [-4.615, -2.664, 2.206], [-6.153, 0.0, 2.206], [-3.077, 0.0, 2.206], [-4.615, 2.664, 2.206], [0.0, 0.0, 2.206], [-1.538, 2.664, 2.206], [-3.077, 5.329, 2.206], [-1.538, 0.888, 2.831], [-3.077, 3.553, 2.831], [-6.153, -1.776, 2.831], [-1.538, 6.217, 2.831], [-3.077, -1.776, 2.831], [-4.615, 0.888, 2.831], [-6.153, 3.553, 2.831], [-1.527, 0.893, 4.723], [-3.072, 3.556, 4.718], [-6.142, -1.779, 4.718], [-1.528, 6.218, 4.716], [-3.069, -1.775, 4.722], [-4.611, 0.888, 4.725], [-6.148, 3.553, 4.721], [-6.137, -3.551, 5.358], [-1.524, 4.44, 5.334], [-4.607, -0.891, 5.351], [-6.148, 1.781, 5.354], [-1.525, -0.885, 5.338], [-3.07, 1.78, 5.34], [-4.613, 4.441, 5.347], [-3.061, 1.779, 7.219], [-1.51, 4.442, 7.212], [-1.515, -0.886, 7.222], [-4.608, 4.439, 7.239], [-4.6, -0.889, 7.246], [-6.144, 1.788, 7.254], [-6.126, -3.545, 7.266], [-3.054, 5.319, 7.814], [-3.053, 0.004, 7.842], [-1.526, 2.668, 7.849], [-4.59, 2.66, 7.876], [-6.135, 0.012, 7.87], [-4.582, -2.653, 7.914], [0.003, 0.009, 7.896], [-3.034, -0.004, 9.716], [-3.04, 5.291, 9.676], [-1.516, 2.671, 9.734], [-4.57, 2.638, 9.776], [-6.132, 0.033, 9.767], [-4.553, -2.638, 9.873], [-0.012, 0.019, 9.824], [-1.497, 4.446, 10.336], [-3.02, 1.743, 10.438], [-1.556, -0.973, 10.388], [-4.516, 4.389, 10.434], [-6.153, 1.805, 10.441], [-4.582, -0.79, 10.442], [-6.134, -3.497, 10.459], [-2.717, 5.29, 12.429], [-1.009, 3.215, 12.529], [-5.626, 2.481, 12.656], [-3.92, 0.57, 12.609], [-0.774, 0.28, 12.888], [-4.205, -2.476, 12.808], [-6.32, 0.211, 14.427], [-3.29, 2.861, 14.377], [-3.15, 5.824, 14.857], [-6.185, 3.186, 14.981], [-3.247, -0.127, 15.114], [-6.404, -2.773, 15.203], [-3.858, -2.589, 15.821], [-0.718, -0.051, 15.864], [-1.743, 4.244, 16.537], [-4.748, 1.528, 16.555], [-2.215, 1.69, 17.224], [-5.324, -0.961, 17.261], [-3.962, 3.708, 17.526], [-6.992, 1.056, 17.604], [-2.243, -1.376, 17.974], [-5.334, -4.012, 17.984], [-1.485, 3.988, 19.532], [-4.545, 1.332, 19.53], [-4.718, -1.58, 19.815], [-1.635, 1.081, 19.795], [-4.55, 4.383, 20.27], [-1.459, 7.052, 20.252], [-2.552, -0.972, 20.9], [-5.639, -3.637, 20.899], [-3.033, 2.684, 21.619], [-6.11, 0.031, 21.623], [-2.578, 5.338, 22.246], [-5.673, 2.657, 22.258], [-0.887, 3.306, 22.724], [-3.963, 0.638, 22.74], [-4.122, -2.28, 22.979], [-1.042, 0.396, 22.995], [-3.378, 3.093, 24.539], [-6.436, 0.364, 24.569], [-3.173, 5.999, 24.842], [-6.298, 3.312, 24.841], [-3.349, 0.01, 25.33], [-6.452, -2.693, 25.296], [-3.752, -2.616, 25.929], [-0.771, 0.048, 25.978], [-1.778, 4.274, 26.714], [-4.871, 1.729, 26.608]]}}], "notes_on_the_results": {"notes": ["the search could add or remove atoms at the chemical potentials given, as if from a reservoir, and the interface energy includes what that gained; had the two crystals been their only source, with pure elements left over, the same cells would give 1.87 J/m², or less if those elements reacted in turn"]}, "run_times": ["structure search with the learned potential PET-MAD (186 atoms): 900 s on 16 vCPUs (AMD EPYC).", "r²SCAN relaxation in our DFT code (186 atoms): 234 s on 16 vCPUs (Intel Xeon).", "r²SCAN single point in our DFT code (186 atoms): 868 s on 16 vCPUs (Intel Xeon)."]}